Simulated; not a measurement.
{"formula": "SrPt2Sn2", "space_group": "C2/m", "property": "electric field gradients and quadrupole couplings", "method": {"name": "r²SCAN", "program": "dft", "known_error": "These runs use's own PAW data, which differ from the ground state's."}, "notes": ["The gradients are for atoms at rest. Vzz is the tensor's principal value of largest size. A coupling is the size of eQVzz/h, for the isotope's tabulated quadrupole moment Q (Stone, IAEA, INDC(NDS)-0833, 2021).", "Spin–orbit coupling is left out, which can move the gradients at and beside Pt and Sn. In our tests it moved some heavy elements' by next to nothing, and Bi's in Bi₂Se₃ by over half.", "We haven't compared a gradient at Pt with measurement, so the known error doesn't cover it."], "caution": "Some of these results are doubtful; see the notes after them.", "structure": {"cell": {"a": 6.487, "b": 7.092, "c": 5.894, "beta": 117.66}, "sites": [["Sr", "2a", 0, 0, 0], ["Pt", "4h", 0, 0.1997, 0.5], ["Sn", "4i", 0.3935, 0, 0.7071]], "relaxed_in": "r²SCAN", "starting_structure": "a calculated one from the Alexandria database"}, "values": {"sites": {"Sr": {"Vzz_1e21_V_per_m2": -8.13, "asymmetry": 0.12, "isotope": "87Sr", "quadrupole_coupling_size_MHz": 59.9, "highest_NQR_line_MHz": 9.98}, "Pt": {"Vzz_1e21_V_per_m2": -19.4, "asymmetry": 0.55, "Vzz_axis": "along b (towards a neighbouring Pt)"}, "Sn": {"Vzz_1e21_V_per_m2": 15.2, "asymmetry": 0.1}}}, "ground_state": {"method": "r²SCAN", "program": "dft", "energy_above_hull_meV_per_atom": 62, "magnetic_order": "none"}, "notes_on_the_results": {"notes": ["By Löwdin's projections in the DFT code, Pt's d orbitals hold 9.13 electrons, and dxy + dx²−y² − (dxz + dyz)/2 − dz² is +0.09, with z along the axis of Vzz. These counts move charge from anions to cations, so they compare only between sites with like neighbours, and to about 0.03 electron. A positive imbalance makes Vzz more positive, but uneven p orbitals, which aren't counted, often outweigh it.", "The gradient at Pt is what is left of large parts that cancel.", "At Sr and Sn, a coarser mesh of k-points may change the gradient by up to a quarter, or by 0.04 × 10²¹ V/m² where it is small.", "The remaining notes are on the crystal's structure and ground state.", "The crystal lies 62 meV per atom above another structure of this formula, one from OQMD in space group P2_1/m."]}, "run_times": {"this_property": ["r²SCAN single point with electric field gradients (5 atoms, 3,757 k-points): 6.8 min on 4 vCPUs (Intel Xeon).", "r²SCAN single point with electric field gradients on a coarser k-mesh as a check (5 atoms, 1,600 k-points): 38 s on 4 vCPUs (Intel Xeon).", "r²SCAN single point (5 atoms, 800 k-points): 47 s on 4 vCPUs (Intel Xeon).", "Together these used 33 vCPU-minutes."]}}